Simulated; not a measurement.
{"formula": "Cu8Ag", "space_group": "I4/mmm", "property": "plasma frequency and Fermi velocity", "method": {"name": "r²SCAN", "program": "The DFT code and BoltzTraP2 26.3.1", "known_error": "In our tests on 28 metals, its plasma frequencies missed the measured ones by 13% in the median and were mostly too high, most of all in the magnets Fe and FeSn, at 1.7 and 2.6 times the measured."}, "notes": ["BoltzTraP2 interpolated the bands from 461 irreducible k-points. The sums over the Fermi surface are at 300 K, without spin–orbit coupling. The plasma frequency is Drude's, unscreened. All electrons are taken to have one mean free path λ, which isn't calculated. Correlations that make electrons heavier are left out."], "values": {"plasma_frequency_eV": 8.37, "rms_fermi_velocity_1e5_m_per_s": 10.7, "resistivity_times_mean_free_path_1e-16_ohm_m2": 7.79, "lowest_plasma_frequency_eV": 8.3, "highest_plasma_frequency_eV": 8.49, "resistivity_times_mean_free_path_along_best_axis_1e-16_ohm_m2": 7.59, "resistivity_times_mean_free_path_along_worst_axis_1e-16_ohm_m2": 8.2}, "structure": {"cell": {"a": 2.622, "c": 31.738}, "sites": [["Cu", "4e", 0, 0, 0.1169], ["Cu", "4e", 0, 0, 0.2234], ["Cu", "4e", 0, 0, 0.3299], ["Cu", "4e", 0, 0, 0.4362], ["Ag", "2a", 0, 0, 0]], "relaxed_in": "r²SCAN", "starting_structure": "a calculated one from the Open Quantum Materials Database"}, "ground_state": {"method": "r²SCAN", "program": "dft", "energy_above_hull_meV_per_atom": 45, "magnetic_order": "none"}, "notes_on_the_results": {"notes": ["The plasma frequency is 8.30 eV in the ab plane and 8.49 along c, with a root mean square of 8.37. On their own k-mesh, these sums have 0.28 states per eV and atom at the Fermi level.", "The resistivity times λ is 7.59 × 10⁻¹⁶ Ω m² in the ab plane and 8.20 along c, with a harmonic mean of 7.79."]}, "run_times": {"this_property": ["r²SCAN single point with band energies (9 atoms, 484 k-points, bands at 80 k-points): 17 s on 4 vCPUs (AMD EPYC).", "r²SCAN single point with band energies, 4 runs (9 atoms, 484 k-points): from 6 s (bands at 210 k-points) to 13 s (bands at 320 k-points) on 16 vCPUs (AMD EPYC), summing to 45 s.", "BoltzTraP2, band interpolation and Boltzmann transport, 3 runs (9 atoms, 9 bands): from 20 s (80 irreducible k-points) to 20 s (461 irreducible k-points) on 4 vCPUs (Intel Xeon), summing to 60 s.", "Together these used 17 vCPU-minutes."]}}